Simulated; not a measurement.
{"formula": "CdBeTe2", "space_group": "Cm", "property": "Raman spectrum", "method": {"name": "harmonic modes at Γ, from force constants by displacements in r²SCAN+rVV10, and Born charges and Raman tensors by perturbation theory in r²SCAN, with Placzek's formula for a powder's areas at 532 nm and 300 K, off resonance", "program": "The DFT code, with our own scripts for the modes, their symmetries and their areas", "known_error": "In our tests on 40 insulators, half of 110 measured Raman lines were met within 1.4%, and nine in ten within 7%; the line of largest area was the one that is measured strongest in 8 of 10 crystals (whose spectra we took from memory), and no efficiency was set against a measured one."}, "notes": ["Strongest means of largest area. Widths aren't calculated, and a narrow line may stand taller.", "Only a few kinds of bond are examined in naming a mode's motion, so it may also stretch others.", "Stability away from Γ wasn't calculated.", "The values leave out spin–orbit coupling.", "The remaining notes are on the crystal's structure and ground state.", "The gap in r²SCAN+rVV10 is typically 20 to 30% too narrow, by our tests.", "With spin–orbit coupling a gap in r²SCAN+rVV10 is usually too narrow, so it needn't be nearer the real one than the gap without."], "caution": "Some of these results are doubtful; see the notes after them.", "values": {"lines_allowed_by_symmetry": 21, "strongest_line_cm-1": 56, "strongest_line_percent_of_area": 32, "strongest_line_efficiency_1e-9_per_cm_per_sr": 1200, "total_efficiency_1e-9_per_cm_per_sr": 3800, "lines": [{"frequency_cm-1": 32, "symmetry": "A″", "area_percent_of_strongest": null, "kinetic_energy_and_motion": "Cd 54%, Te 46%"}, {"frequency_cm-1": 42, "symmetry": "A′", "area_percent_of_strongest": null, "kinetic_energy_and_motion": "Te 56%, Cd 42%"}, {"frequency_cm-1": 56, "symmetry": "A″", "area_percent_of_strongest": 100, "kinetic_energy_and_motion": "Te 68%, Cd 28%"}, {"frequency_cm-1": 67, "symmetry": "A′", "area_percent_of_strongest": 8, "kinetic_energy_and_motion": "Cd 53%, Te 46%"}, {"frequency_cm-1": 73, "symmetry": "A″", "area_percent_of_strongest": "<1", "kinetic_energy_and_motion": "Te 92%"}, {"frequency_cm-1": 81, "symmetry": "A′", "area_percent_of_strongest": 33, "kinetic_energy_and_motion": "Te 67%, Cd 29%"}, {"frequency_cm-1": 123, "symmetry": "A′", "area_percent_of_strongest": 18, "kinetic_energy_and_motion": "Te 69%, Cd 30%"}, {"frequency_cm-1": 130, "symmetry": "A′", "area_percent_of_strongest": 81, "kinetic_energy_and_motion": "Te 90%"}, {"frequency_cm-1": 141, "symmetry": "A′", "area_percent_of_strongest": "<1", "kinetic_energy_and_motion": "Te 94%"}, {"frequency_cm-1": 146, "symmetry": "A″", "area_percent_of_strongest": 2, "kinetic_energy_and_motion": "Te 59%, Cd 41%"}, {"frequency_cm-1": 148, "symmetry": "A″", "area_percent_of_strongest": 2, "kinetic_energy_and_motion": "Te 56%, Cd 44%"}, {"frequency_cm-1": 153, "symmetry": "A′", "area_percent_of_strongest": 8, "kinetic_energy_and_motion": "Te 56%, Cd 44%"}, {"frequency_cm-1": 157, "symmetry": "A′", "area_percent_of_strongest": 4, "kinetic_energy_and_motion": "Te 60%, Cd 40%"}, {"frequency_cm-1": 160, "symmetry": "A′", "area_percent_of_strongest": 3, "kinetic_energy_and_motion": "Te 55%, Cd 45%"}, {"frequency_cm-1": 162, "symmetry": "A′", "area_percent_of_strongest": 3, "kinetic_energy_and_motion": "Te 58%, Cd 42%"}, {"frequency_cm-1": 361, "symmetry": "A″", "area_percent_of_strongest": 12, "kinetic_energy_and_motion": "Be 94%; stretches Be–Te"}, {"frequency_cm-1": 380, "symmetry": "A″", "area_percent_of_strongest": 9, "kinetic_energy_and_motion": "Be 94%; stretches Be–Te"}, {"frequency_cm-1": 416, "symmetry": "A′", "area_percent_of_strongest": 6, "kinetic_energy_and_motion": "Be 95%; stretches Be–Te"}, {"frequency_cm-1": 432, "symmetry": "A′", "area_percent_of_strongest": 5, "kinetic_energy_and_motion": "Be 96%; stretches Be–Te"}, {"frequency_cm-1": 442, "symmetry": "A′", "area_percent_of_strongest": 6, "kinetic_energy_and_motion": "Be 97%; stretches Be–Te"}, {"frequency_cm-1": 454, "symmetry": "A′", "area_percent_of_strongest": 10, "kinetic_energy_and_motion": "Be 99%; stretches Be–Te"}], "optical_modes_by_where_symmetry_allows_them": {"Raman and infrared": "14A′ + 7A″"}, "mean_electronic_permittivity": 7.35}, "structure": {"cell": {"a": 14.109, "b": 4.234, "c": 7.558, "beta": 98.94}, "sites": [["Cd", "2a", 0, 0, 0], ["Cd", "2a", 0.2404, 0, 0.7276], ["Be", "2a", 0.4896, 0, 0.4739], ["Be", "2a", 0.7484, 0, 0.2456], ["Te", "2a", 0.2011, 0, 0.0803], ["Te", "2a", 0.4409, 0, 0.7684], ["Te", "2a", 0.665, 0, 0.5077], ["Te", "2a", 0.9244, 0, 0.3226]], "relaxed_in": "r²SCAN+rVV10", "starting_structure": "a calculated one from the Alexandria database"}, "ground_state": {"method": "r²SCAN+rVV10", "program": "dft", "energy_above_hull_meV_per_atom": 38, "magnetic_order": "none"}, "notes_on_the_results": {"notes": ["Its lines under 50 cm⁻¹ aren't counted among the strongest, in the shares or in the efficiencies. They lie close to the laser's own line, and their areas go nearly as the inverse square of an unsure frequency. As calculated, and in percent of the strongest line above 50 cm⁻¹, those areas are 2 at 32 and 4 at 42 cm⁻¹.", "The line at 130 cm⁻¹ is 81% as strong as the strongest, so a small error could make them change places.", "In the vibration at 56 cm⁻¹, with the largest move of an atom taken as 0.1 Å, the first-order changes of length include −0.03 to +0.03 Å for Cd–Te (2.79 to 2.81 Å long).", "For the three strongest lines above 50 cm⁻¹, the sites with at least 15% of the kinetic energy are: Te1 (34%), Te4 (23%) and Cd2 (21%) in the A″ line at 56 cm⁻¹; Te2 (36%) and Te1 (26%) in the A′ line at 130 cm⁻¹; Te3 (32%) and Te4 (29%) in the A′ line at 81 cm⁻¹. An element's sites are numbered in the structure's order.", "With a least direct gap of only 2.10 eV in r²SCAN+rVV10, the Raman strengths are rough, and in our test a gap of 1.2 eV gave ZnO the wrong strongest line. They grow fast as a gap narrows, so any error in the gap shows in them, and a laser of 2.33 eV that is near the real gap, or above it, gives other strengths, by resonance.", "Polar modes are given at their transverse frequencies, with only the Raman area that is scattered within about 15 cm⁻¹ of those. Their longitudinal and oblique waves scatter at other frequencies, up to 461 cm⁻¹, and are left out of the lines, the total and the shares.", "The remaining notes are on the crystal's structure and ground state.", "Another structure of this formula, one built by analogy in space group I-42d, lies 20 meV per atom below the crystal."]}, "run_times": {"this_property": ["r²SCAN+rVV10 finite-difference Γ-point phonons with their ground state (8 atoms, 80 k-points): 1.7 min on 16 vCPUs (AMD EPYC).", "r²SCAN DFPT permittivity and Born charges with their ground state (8 atoms, 80 k-points, 300-point k-mesh for the density and further k-points of its own for the field's response): 65 s on 16 vCPUs (AMD EPYC).", "r²SCAN DFPT Raman tensors and χ⁽²⁾ with their ground state (8 atoms, 108 k-points, 726-point k-mesh for the density and further k-points of its own for the field's response): 5.9 min on 16 vCPUs (AMD EPYC).", "Together these used 2.3 vCPU-hours."]}}